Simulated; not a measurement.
{"formula": "Zr2Sb", "space_group": "I4/mmm", "property": "Bader charges", "method": {"name": "r²SCAN, with Bader's analysis of the density", "program": "our DFT code", "known_error": "In our tests on over 100 crystals, our DFT code's and VASP's mean charges of an element differed by 0.01 e in the median, and by about 0.3 e at most, in perchlorates, where our DFT code's match a calculation with all the electrons."}, "notes": ["Sites are numbered by element in the order of the structure's list, and are given only where an element's atoms differ by 0.05 e or more.", "A Bader charge is not an oxidation state: in a salt it's usually smaller, and in an alloy it also counts how the atoms share the space.", "Our own script averages the atoms' charges, and gives any maximum of the density on a bond between two like atoms of a non-metal or metalloid to those atoms.", "Electrons between the atoms, as in an electride, count as an atom's unless the density has a maximum there.", "The values leave out spin–orbit coupling."], "values": {"mean_charges_e": {"Zr": 0.92, "Sb": -1.84}, "charges_of_unlike_sites_e": {"Zr1": 0.65, "Zr2": 1.19}, "mean_basin_volumes_Å3": {"Zr": 18.2, "Sb": 31.7}}, "structure": {"cell": {"a": 4.134, "c": 15.932}, "sites": [["Zr", "4c", 0, 0.5, 0], ["Zr", "4e", 0, 0, 0.177], ["Sb", "4e", 0, 0, 0.3615]], "relaxed_in": "r²SCAN", "starting_structure": "a calculated one from the Materials Project"}, "ground_state": {"method": "r²SCAN", "program": "our DFT code", "energy_above_hull_meV_per_atom": 0, "magnetic_order": "none"}, "run_times": {"this_property": ["Our DFT code, r²SCAN single point with Bader charges (6 atoms, 800 k-points): 8 s on 4 vCPUs (AMD EPYC)."]}}